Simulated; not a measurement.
{"formula": "SrTiV2O8", "space_group": "P-3m1", "property": "effective masses", "method": {"name": "r²SCAN without spin–orbit coupling or phonons, as the bare bands' conductivity masses, averaged over each edge's carriers at 300 K", "program": "The DFT code and BoltzTraP2 26.3.1", "known_error": "In our tests against HSE06 with spin–orbit coupling, r²SCAN's mean masses were 8% off for the electrons of 12 semiconductors and 13% off for the holes of nine, which were mostly too light."}, "notes": ["A carrier's mass is the harmonic mean over directions.", "The distance to the next band is the least at one k-point, among the states within 0.1 eV of the edge.", "Values are capped at 50 mₑ. A heavier mass is only rough, and the interpolation's noise can make it far too light.", "The remaining notes are on the crystal's structure and ground state.", "In our tests on thirteen oxides of pentavalent V, the gap in r²SCAN was from 13% narrower than the measured one to 30% wider, and more often wider."], "caution": "The crystal's structure or ground state is in some doubt; see the notes after the results.", "structure": {"cell": {"a": 5.493, "c": 6.694}, "sites": [["Sr", "1a", 0, 0, 0], ["Ti", "1b", 0, 0, 0.5], ["V", "2d", "1/3", "2/3", 0.2431], ["O", "2d", "1/3", "2/3", 0.9987], ["O", "6i", 0.1599, 0.8401, 0.3207]], "relaxed_in": "r²SCAN", "starting_structure": "a calculated one from the Alexandria database"}, "values": {"electron_mass_mₑ": 1.4, "electron_masses_by_direction_mₑ": {"in the ab plane": 1.1, "along c": 3.3}, "electron_density_of_states_mass_mₑ": 2.3, "effective_density_of_conduction_states_at_300_K_per_cm3": 8.6e+19, "conduction_bottom_at": "Γ", "distance_to_the_next_conduction_band_eV": 0.0, "hole_mass_mₑ": 2.2, "hole_masses_by_direction_mₑ": {"in the ab plane": 1.4, "along c": "over 50"}, "hole_density_of_states_mass_mₑ": 4.0, "effective_density_of_valence_states_at_300_K_per_cm3": 2e+20, "valence_top_at": "Γ", "distance_to_the_next_valence_band_eV": 0.2}, "ground_state": {"method": "r²SCAN", "program": "dft", "energy_above_hull_meV_per_atom": 17, "magnetic_order": "none"}, "notes_on_the_results": {"notes": ["Two bands meet at the conduction bottom, to within 5 meV.", "Holes, whose edge lies at Γ: 1.44 mₑ in the ab plane and 460 along c, with a harmonic mean of 2.15. Their density-of-states mass, with all bands and valleys, is 3.97 mₑ. At the edge's own wavevector, the next band lies 0.37 eV lower. Among the states within 0.1 eV of the edge, that vertical distance falls to about 0.20 eV.", "The remaining notes are on the crystal's structure and ground state.", "The crystal lies 17 meV per atom above another structure of this formula, one built by analogy with a form of SrTiP₂O₈, in space group C2/c."]}, "run_times": {"this_property": ["r²SCAN single point with band energies (12 atoms, 72 k-points, bands at 38 k-points): 9 s on 4 vCPUs (AMD EPYC).", "r²SCAN single point with band energies, 4 runs (12 atoms, 72 k-points): from 5 s (bands at 140 k-points) to 9 s (bands at 320 k-points) on 16 vCPUs (AMD EPYC), summing to 30 s.", "BoltzTraP2, band interpolation and Boltzmann transport (12 atoms, 6 bands, 342 irreducible k-points): 5 s on 4 vCPUs (AMD EPYC).", "Together these used 8.9 vCPU-minutes."]}}